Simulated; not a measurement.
{"film": "amorphous SiOCN with 11% H", "guest": "Pb", "method": "Plane-wave PAW DFT in our DFT code, at Γ, in fixed periodic cells with one added atom of the guest. Many starts were proposed by a learned potential, and r²SCAN found every structure here, with a cutoff of 330 eV, coarse grids and a held total spin. Energies are single points at those structures, with a free spin and the program's search for lower electronic states, in r²SCAN, r²SCAN+rVV10 and PBEsol at 570 eV, and in HSE06 and DD-PBE0 at 510 eV. (The cutoffs are smooth, and the program's warnings quote their upper ends, 10% higher.) Another method may prefer another site, spin or path than r²SCAN's. DD-PBE0 is PBE0 with 1/ε∞ of exact exchange, here 0.36. A full shell with a wide gap was tested for a magnetic state only in r²SCAN. There is no spin–orbit coupling, and no thermal or zero-point term. A cell's highest filled and lowest empty Kohn–Sham levels are given where they lie at the guest, shifted for its images, which can put them outside the gap.", "cells": "The film is modelled by 5 periodic cells, with no surface, which were chosen from 12 for a low energy and a wide gap. Each was built from chosen groups, with no dangling bond, by Wooten, Winer and Weaire's bond switching on our own rough springs, at a chosen 2.25 g/cm³, so its chemistry is assumed, and a deposited film has more defects. The learned potential PET-MAD-S 1.6 then relaxed each, with or without a brief anneal, and kept whichever of 40 or more local disturbances lowered it, and r²SCAN+rVV10 relaxed it to zero stress. This record uses 3 of them.", "check_against_measurements": "We found no measured energy of solution or charge level to check these against. Ten ions' bonds in silica, two silicate glasses and As₂Se₃ were a mean of 3.7% from those in X-ray absorption, and mostly too long, which missed our mark of 3%. The measured ions have compensating charges nearby, which these lack, and six are in a glass of another composition.", "known_errors": "Cells scatter by a median 0.14 eV, and in 10 trials another seed's first search moved the stablest energy by a mean of 0.15 eV (each about 6% of a typical one), and at worst by 0.65 eV. In cells four times as large, 9 energies at charge +1 moved by a mean of 0.02 eV (about 1%), 16 at +2 by 0.10 eV (2%), and 10 at higher charges by 0.25 eV (5%), and at worst by 0.53 eV. About a tenth of charged sites have a potential that is centred away from the guest, and can be further off. VASP's r²SCAN, at the same structures, differed from 21 energies of solution by a mean of 0.04 eV (1.5%). A search twice as hard found a site over 0.1 eV lower for 16 of 81 charges, and ended that much higher for 3. Real films have rarer and deeper sites, and other defects, than a few small cells do, and their density may differ.", "film_alone": {"atoms_in_a_cell": {"Si": 40, "O": 40, "N": 18, "C": 10, "H": 14}, "density_g_per_cm3": 2.35, "r²SCAN_permittivity_at_Γ_as_a_median_of_three_cells": {"static": 4.79, "optical": 2.75}, "gap_at_Γ_eV": {"r²SCAN": 4.75, "r²SCAN+rVV10": 4.66, "PBEsol": 4.15, "HSE06": 5.63, "DD-PBE0": 7.36}}, "definitions": "An energy of solution is that of moving one atom from its own crystal (fcc Pb, relaxed in each semilocal method on a dense mesh), or from the vacuum, to the lowest site found in a cell. Any electrons go to or from the middle of that method's gap. A real contact sets another Fermi level, and each eV higher adds the charge × 1 eV, so a negative energy needn't mean that the metal dissolves. A charge is the whole cell's, and needn't be the guest's oxidation state. Its images are corrected by Kumagai and Oba's scheme. Charges from 0 to +3 were tried. A learned potential relaxed over 100 starts in a cell, in its voids and its bonds, and at each charge r²SCAN relaxed the lowest few and some others. In cell 1 r²SCAN also started from low sites found there for Tl. The guest replaces no atom, so a slow reaction with the film could end lower. A charge has values only if r²SCAN leaves no loose electron, hole or spin in the film in at least half of the cells, though the film's own bonds may take up or give a pair of electrons. A level under 0 or over the gap lies in a band. Two of the film's atoms count as bonded up to 0.33 Å over their covalent radii's sum, unless both are Si, Ge, B or P and they share two or more N, O or C neighbours. A bond is listed as broken or made only if their distance also changes by over 0.5 Å, and a metal's contacts with metals, Si or Ge aren't listed.", "stablest_charge_at_mid-gap": {"r²SCAN": "0", "r²SCAN+rVV10": "0", "PBEsol": "0", "HSE06": "0", "DD-PBE0": "0"}, "its_mean_energy_of_solution_eV": {"from_its_crystal": {"r²SCAN": 1.26, "r²SCAN+rVV10": 1.15, "PBEsol": 1.57}, "from_the_free_atom": {"r²SCAN": -1.55, "r²SCAN+rVV10": -1.95, "PBEsol": -1.77, "HSE06": -1.28, "DD-PBE0": -1.25}}, "references'_moments_μB": {"the_free_atom": 2.0}, "mean_charge_levels_over_the_valence_edge_eV": {"r²SCAN": {"+2/+1": 1.56, "+1/0": 1.69}, "r²SCAN+rVV10": {"+2/+1": 1.57, "+1/0": 1.73}, "PBEsol": {"+2/0": 1.52}, "HSE06": {"+2/+1": 2.23, "+1/0": 2.28}, "DD-PBE0": {"+2/+1": 3.1, "+1/0": 3.29}}, "methods_agree_on": {"the_stablest_charge": true, "the_sign_from_its_crystal": true, "the_sign_from_the_free_atom": true}, "by_charge": {"0": {"mean_from_its_crystal_eV": {"r²SCAN": 1.26, "r²SCAN+rVV10": 1.15, "PBEsol": 1.57}, "mean_from_the_free_atom_eV": {"r²SCAN": -1.55, "r²SCAN+rVV10": -1.95, "PBEsol": -1.77, "HSE06": -1.28, "DD-PBE0": -1.25}, "r²SCAN_lowest_sites": {"cell 1": {"from_its_crystal_eV": 1.59, "film's_bonds_changed": {"broken": {"N–H": 1}}, "neighbours_Å": "H 1.85, N 2.26", "guest's_Bader_charge_e": 1.01, "cell's_moment_μB": 0, "highest_filled_level": {"over_the_film's_valence_edge_eV": 0.49, "share_on_the_guest": 0.36}, "lowest_empty_level": {"over_the_film's_valence_edge_eV": 4.11, "share_on_the_guest": 0.53}, "atoms_within_3.6_Å_of_the_guest_xyz": "H 1.29 0.73 1.10; N -1.43 1.69 0.46; O 1.60 1.10 -2.10; H -2.79 -0.39 -1.67; H 1.25 -0.52 3.13; Si -2.93 1.76 -0.36; O 3.25 -0.73 -1.23; Si -1.26 2.98 1.56"}, "cell 2": {"from_its_crystal_eV": 1.68, "film's_bonds_changed": {"broken": {"N–H": 1}}, "neighbours_Å": "H 1.87, N 2.29", "guest's_Bader_charge_e": 1.03, "cell's_moment_μB": 0, "highest_filled_level": {"over_the_film's_valence_edge_eV": 0.21, "share_on_the_guest": 0.26}, "lowest_empty_level": {"over_the_film's_valence_edge_eV": 3.41, "share_on_the_guest": 0.55}, "atoms_within_3.6_Å_of_the_guest_xyz": "H 0.14 1.83 -0.35; N 1.93 -0.51 -1.12; O 2.67 1.00 0.85; H -0.51 -2.86 0.87; H -2.08 1.49 -1.79; Si 3.22 0.48 -0.61; Si 1.84 -0.67 -2.79; O -1.31 -0.50 -3.12; N 0.93 -1.10 3.10; H 1.79 -0.59 2.92"}, "cell 3": {"from_its_crystal_eV": 0.51, "film's_bonds_changed": {"broken": {"Si–C": 1}}, "neighbours_Å": "C 2.30, Si 2.81", "guest's_Bader_charge_e": 0.75, "cell's_moment_μB": 0, "highest_filled_level": {"over_the_film's_valence_edge_eV": 1.13, "share_on_the_guest": 0.36}, "lowest_empty_level": {"over_the_film's_valence_edge_eV": 3.79, "share_on_the_guest": 0.55}, "atoms_within_3.6_Å_of_the_guest_xyz": "C -0.43 0.44 -2.22; H -0.93 1.40 -2.24; Si -0.57 2.56 1.00; H -1.05 -0.35 -2.63; O -2.62 -1.02 1.06; H 0.09 -2.45 1.91; O 2.40 0.55 -1.94; Si 1.16 0.54 -3.06; O -0.40 2.11 2.62; O 1.15 0.00 3.26"}}}, "+1": {"mean_from_its_crystal_eV": {"r²SCAN": 1.95, "r²SCAN+rVV10": 1.75, "PBEsol": 2.25}, "mean_from_the_free_atom_eV": {"r²SCAN": -0.86, "r²SCAN+rVV10": -1.35, "PBEsol": -1.09, "HSE06": -0.74, "DD-PBE0": -0.86}, "r²SCAN_lowest_sites": {"cell 1": {"from_its_crystal_eV": 2.21, "charge_correction_in_that_eV": 0.32, "film's_bonds_changed": "none", "neighbours_Å": "O 2.58, O 2.70, N 2.77", "guest's_Bader_charge_e": 0.84, "cell's_moment_μB": 1.0, "guest's_Hirshfeld_moment_μB": 0.71, "highest_filled_level": {"over_the_film's_valence_edge_eV": 1.96, "share_on_the_guest": 0.66}, "lowest_empty_level": {"over_the_film's_valence_edge_eV": 3.18, "share_on_the_guest": 0.55}, "atoms_within_3.6_Å_of_the_guest_xyz": "O -0.39 1.76 1.85; O 1.98 0.73 1.68; O 1.37 -1.65 -1.70; N -1.28 -1.45 -1.98; Si 0.26 -1.37 -2.86; O -2.19 2.41 0.28; Si 1.12 1.88 2.45; N -0.88 -3.40 0.35; O 0.63 -2.55 2.38; H -1.55 -3.03 1.03; N 3.54 0.13 -0.37; N 0.47 0.19 -3.56"}, "cell 2": {"from_its_crystal_eV": 1.97, "charge_correction_in_that_eV": 0.34, "film's_bonds_changed": "none", "neighbours_Å": "O 2.54, O 2.58", "guest's_Bader_charge_e": 0.86, "cell's_moment_μB": 1.0, "guest's_Hirshfeld_moment_μB": 0.73, "highest_filled_level": {"over_the_film's_valence_edge_eV": 1.36, "share_on_the_guest": 0.65}, "lowest_empty_level": {"over_the_film's_valence_edge_eV": 2.84, "share_on_the_guest": 0.58}, "atoms_within_3.6_Å_of_the_guest_xyz": "O 0.09 2.43 -0.74; O 2.36 -1.02 -0.17; O -2.33 1.80 -0.76; O 2.96 1.45 -0.38; O -3.23 0.02 0.91; Si -1.30 2.63 -1.70; N -1.13 -2.78 -1.62; H 1.76 2.18 2.12; Si 0.41 3.52 0.52; O 1.39 -2.20 -2.48"}, "cell 3": {"from_its_crystal_eV": 1.68, "charge_correction_in_that_eV": 0.34, "film's_bonds_changed": {"broken": {"Si–C": 1, "N–H": 1}, "made": {"C–H": 1}}, "neighbours_Å": "N 2.12, O 2.70", "guest's_Bader_charge_e": 1.35, "cell's_moment_μB": 1.0, "guest's_Hirshfeld_moment_μB": 0.01, "lowest_empty_level": {"over_the_film's_valence_edge_eV": 2.81, "share_on_the_guest": 0.6}, "atoms_within_3.6_Å_of_the_guest_xyz": "N -0.44 -1.32 1.60; O 0.96 1.55 1.99; O -2.71 0.41 -0.09; N -1.60 1.06 2.13; H -0.89 2.37 -1.44; H 0.80 2.77 -1.01; Si -1.18 -0.51 2.90; Si -0.48 2.36 2.38; C -0.17 3.17 -1.29; Si -0.18 -2.97 1.92; Si -3.08 1.27 1.29"}}}, "+2": {"mean_from_its_crystal_eV": {"r²SCAN": 2.76, "r²SCAN+rVV10": 2.51, "PBEsol": 2.68}, "mean_from_the_free_atom_eV": {"r²SCAN": -0.05, "r²SCAN+rVV10": -0.59, "PBEsol": -0.66, "HSE06": -0.15, "DD-PBE0": -0.28}, "r²SCAN_lowest_sites": {"cell 1": {"from_its_crystal_eV": 2.79, "charge_correction_in_that_eV": 1.3, "film's_bonds_changed": "none", "neighbours_Å": "O 2.56, O 2.62, O 2.67, N 2.69, O 2.69", "guest's_Bader_charge_e": 1.5, "cell's_moment_μB": 0, "lowest_empty_level": {"over_the_film's_valence_edge_eV": 1.94, "share_on_the_guest": 0.56}, "atoms_within_3.6_Å_of_the_guest_xyz": "O -0.24 -0.35 2.52; O 0.52 2.44 0.81; O 1.50 -1.76 1.34; N 0.04 -2.61 -0.64; O -2.57 -0.74 -0.27; H -0.74 -2.79 0.00; N -0.36 -0.73 -2.92; O 2.89 1.40 0.67; Si 1.60 -2.92 0.14; Si 0.97 -1.51 2.89; Si -0.44 -2.44 -2.32; O -1.28 3.12 -0.72; Si 2.04 2.57 1.41"}, "cell 2": {"from_its_crystal_eV": 2.67, "charge_correction_in_that_eV": 1.32, "film's_bonds_changed": "none", "neighbours_Å": "O 2.55, O 2.56, O 2.63, O 2.63, O 2.66, O 2.71", "guest's_Bader_charge_e": 1.57, "cell's_moment_μB": 0, "lowest_empty_level": {"over_the_film's_valence_edge_eV": 1.65, "share_on_the_guest": 0.6}, "atoms_within_3.6_Å_of_the_guest_xyz": "O 2.51 -0.38 -0.26; O 0.33 -2.49 -0.49; O 1.38 -1.33 1.80; O -0.92 2.12 1.25; O -2.05 -0.98 -1.39; O 0.40 -0.90 -2.52; O 2.01 1.12 1.62; O -2.21 1.51 -1.06; Si 2.65 -0.36 1.40; Si 0.21 -2.49 -2.14; Si -2.34 2.34 0.34; Si -2.71 0.35 -2.11"}, "cell 3": {"from_its_crystal_eV": 2.82, "charge_correction_in_that_eV": 1.29, "film's_bonds_changed": "none", "neighbours_Å": "O 2.38, N 2.47, N 2.65", "guest's_Bader_charge_e": 1.41, "cell's_moment_μB": 0, "lowest_empty_level": {"over_the_film's_valence_edge_eV": 1.97, "share_on_the_guest": 0.53}, "atoms_within_3.6_Å_of_the_guest_xyz": "O -1.41 1.90 -0.25; N -2.22 -0.91 -0.59; N 0.46 -1.66 2.02; H 2.62 -0.30 -0.61; O -0.53 1.03 -2.53; H -2.36 -1.54 0.21; O -0.81 0.36 2.74; H 1.40 -2.00 1.82; Si -1.58 2.13 -1.92; H 2.72 -2.00 -0.09; O 0.69 -1.09 -3.20; Si 0.22 -0.70 3.43; C 3.26 -1.18 -0.57; Si -2.05 -2.09 -2.00"}}}}, "charges_with_no_value": {"+3": "In r²SCAN a hole lies in the film, or in a new bond between its anions, in most or all of the cells."}, "doubts": ["Some of these results are doubtful; see the notes after them."], "notes_on_the_results": {"doubts": ["No lower charge than the stablest was tried.", "At charge +1 in cell 3, in r²SCAN, r²SCAN+rVV10, PBEsol, HSE06 and DD-PBE0, much of the spin lies in the film, away from the guest."]}, "run_times": ["the guest's starting places, by geometry alone, 3 runs: 10 to 14 s each on 4 vCPUs (AMD EPYC 9755).", "relaxations with a learned potential, and not DFT, 24 runs (123 atoms): 5 to 28 s each on one shared H100.", "relaxations at each charge, in r²SCAN at the searches' cutoff, in our DFT code, 3 runs (123 atoms): 89 to 94 s each on one H100.", "relaxations at each charge, in r²SCAN at the searches' cutoff, in our DFT code, 4 runs (123 atoms): 87 to 282 s each on 4 vCPUs (AMD EPYC 9755).", "single points in r²SCAN, then r²SCAN+rVV10, then PBEsol, with the search for lower states, in our DFT code, 12 runs (122 to 123 atoms): 45 to 336 s each on 8 vCPUs (AMD EPYC, AMD EPYC 9755).", "single points in HSE06, then DD-PBE0, with the search for lower states, in our DFT code, 3 runs (122 atoms): 16 to 19 s each on one H200.", "relaxations of the film with the guest taken out, in r²SCAN at the searches' cutoff, in our DFT code, 3 runs (122 atoms): 243 to 312 s each on 4 vCPUs (AMD EPYC 9755).", "single points in HSE06, then DD-PBE0, with the search for lower states, in our DFT code, 9 runs (123 atoms): 16 to 55 s each on one H100.", "single points in r²SCAN, with the search for lower states, in our DFT code (122 atoms): 145 s on 8 vCPUs (AMD EPYC 9755).", "the free atom in r²SCAN, in our DFT code (1 atoms): 520 s on 8 vCPUs (AMD EPYC).", "the free atom in r²SCAN+rVV10, in our DFT code (1 atoms): 533 s on 8 vCPUs (AMD EPYC).", "the free atom in PBEsol, in our DFT code (1 atoms): 472 s on 8 vCPUs (AMD EPYC).", "the free atom in HSE06, in our DFT code (1 atoms): 110 s on 8 vCPUs (AMD EPYC).", "the free atom in DD-PBE0, in our DFT code (1 atoms): 219 s on 8 vCPUs (Intel Xeon).", "the guest's own crystal, relaxed in r²SCAN, in our DFT code (1 atoms): 16 s on 8 vCPUs (AMD EPYC).", "the guest's own crystal, relaxed in r²SCAN+rVV10, in our DFT code (1 atoms): 16 s on 8 vCPUs (AMD EPYC).", "the guest's own crystal, relaxed in PBEsol, in our DFT code (1 atoms): 12 s on 8 vCPUs (AMD EPYC)."]}